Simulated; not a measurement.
{"formula": "Li3PrBi2", "space_group": "P-3m1", "property": "electric field gradients and quadrupole couplings", "method": {"name": "r²SCAN", "program": "our DFT code", "known_error": "In our tests on 74 crystals, 83 quadrupole couplings of various elements lay typically 10% from the measured ones, and within 25% four times in five, though small ones can be far off."}, "notes": ["The gradients are for atoms at rest. Vzz is the tensor's principal value of largest size. A coupling is the size of eQVzz/h, for the isotope's tabulated quadrupole moment Q (Stone, IAEA, INDC(NDS)-0833, 2021, and for Bi arXiv:2503.19488). A site's number counts its element's sites in the structure's order. The gradients are calculated with harder PAW data than usual, which can change the gradients at elements other than Bi by about a tenth.", "Spin–orbit coupling is left out, which can move the gradients at and beside Bi. In our tests it moved some heavy elements' by next to nothing, and Bi's in Bi₂Se₃ by over half.", "In our tests on five metals of lanthanides with 4f in the core, each relaxed in both codes, our DFT code's and VASP's gradients at atoms other than the lanthanide and Pt differed by up to a quarter, and small ones and their asymmetries by more.", "Any hyperfine field from the 4f moments of Pr is left out.", "The remaining notes are on the crystal's structure and ground state.", "Pr is calculated as trivalent, with its 4f electrons held in the core, so their moment and levels are left out. Its PAW file is pslibrary's, regenerated with an added f projector that was set by agreement with VASP.", "The ground state's values with spin–orbit coupling are our DFT code's without it, plus the changes that VASP finds in r²SCAN, since our DFT code can't add it with our PAW files that hold 4f electrons in the core."], "caution": "Some of these results are doubtful; see the notes after them.", "values": {"sites": {"Li1": {"Vzz_1e21_V_per_m2": -0.02}, "Li2": {"Vzz_1e21_V_per_m2": 0.02}, "Pr": {"Vzz_1e21_V_per_m2": null}, "Bi": {"Vzz_1e21_V_per_m2": 2.73, "asymmetry": 0.0, "Vzz_axis": "along c (towards a neighbouring Li)", "isotope": "209Bi", "quadrupole_coupling_size_MHz": 27.8, "highest_NQR_line_MHz": 4.64}}}, "structure": {"cell": {"a": 4.703, "c": 7.523}, "sites": [["Li", "1a", 0, 0, 0], ["Li", "2d", "1/3", "2/3", 0.1453], ["Pr", "1b", 0, 0, 0.5], ["Bi", "2d", "1/3", "2/3", 0.7555]], "relaxed_in": "r²SCAN", "starting_structure": "a measured one from the Crystallography Open Database"}, "ground_state": {"method": "r²SCAN", "program": "our DFT code", "energy_above_hull_meV_per_atom": 0, "magnetic_order_without_4f_moments": "none"}, "notes_on_the_results": {"notes": ["In 10²¹ V/m², Vzz comes out as −2.43 (asymmetry 0.00) at Pr. That isn't given as a value, since the 4f electrons are frozen as a round shell, which leaves out their own gradient.", "By Löwdin's projections, Bi's p orbital along the axis of Vzz holds 1.46 electrons, and the two across it 1.46 each on average. These counts move charge from anions to cations, so they compare only between sites with like neighbours, and to about 0.03 electron. In our tests an imbalance of under 0.2 electron followed the gradient poorly.", "At Li1 and Li2, a coarser mesh of k-points may change the gradient by up to a quarter, or by 0.04 × 10²¹ V/m² where it is small.", "At Li1 the asymmetry comes out as 0.00, and 7Li's coupling and highest NQR line as 0.016 and 0.008 MHz. Only Vzz is given as a value, and it shows only that the gradient is near zero, since in a metal so small a one may be mostly the k-mesh's noise.", "At Li2 the asymmetry comes out as 0.00, and 7Li's coupling and highest NQR line as 0.017 and 0.008 MHz. Only Vzz is given as a value, and it shows only that the gradient is near zero, since in a metal so small a one may be mostly the k-mesh's noise.", "The remaining notes are on the crystal's structure and ground state.", "The ground state's bands, in r²SCAN, touch or overlap only slightly, and that functional can close a real gap."]}, "run_times": {"this_property": ["Our DFT code, r²SCAN single point with electric field gradients (6 atoms, 3,300 k-points, 800 eV cutoff): 29 s on 16 vCPUs (Intel Xeon).", "Our DFT code, r²SCAN single point with electric field gradients (6 atoms, 1,728 k-points, 800 eV cutoff): 24 s on 4 vCPUs (AMD EPYC).", "Our DFT code, r²SCAN single point (6 atoms, 756 k-points): 11 s on 4 vCPUs (AMD EPYC).", "Together these used 10 vCPU-minutes."]}}